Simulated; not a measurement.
{"material": "amorphous B₆₀C₄₀ at 1.830 g/cm³", "nominal_atomic_percent": {"B": 60.0, "C": 40.0}, "how_its_cells_were_made": "Learned potentials (NEPs) cooled 6 melts of about 100 atoms (starting temperature 3100 to 3400 K) at 6.8 to 7.4 K/ps, at the stated density. Of several coolings of each, the amorphous one of lowest energy was annealed by the learned potential PET-MAD. The amorphous ones were 6 from NEP89. VASP, in r²SCAN+rVV10 without spin, then relaxed each glass's atoms at 0 K. Springs hindered gas molecules from forming while it was hot. The density is an input. So fast a quench leaves far more dangling bonds than a real film has, and the composition may really crystallise or unmix.", "cell": "Number 6 of 6. One cell's values scatter about the glass's.", "atoms_in_the_cell": {"B": 60, "C": 40}, "structure": {"method": "A learned potential's quench, last relaxed in r²SCAN+rVV10 by our DFT code.", "cubic_cell_side_angstrom": 10.081, "positions_angstrom": {"B": [[2.21, 5.15, 5.3], [9.76, 8.92, 9.03], [3.31, 4.05, 0.36], [7.61, 1.46, 8.42], [6.88, 7.42, 0.6], [9.59, 7.98, 7.63], [2.32, 0.09, 8.11], [5.85, 5.44, 9.94], [8.39, 7.48, 5.44], [3.72, 7.19, 5.5], [2.29, 7.66, 8.95], [0.78, 9.92, 3.37], [6.6, 3.09, 8.3], [2.91, 2.54, 9.54], [8.94, 2.1, 7.38], [8.49, 1.85, 0.45], [9.54, 0.04, 0.09], [0.73, 0.64, 8.62], [0.04, 6.31, 7.9], [10.07, 7.57, 4.05], [9.57, 9.67, 5.76], [3.16, 6.14, 2.51], [6.19, 6.66, 6.41], [1.62, 6.94, 7.54], [5.56, 7.61, 2.78], [8.08, 8.57, 2.82], [0.27, 3.38, 9.51], [3.48, 1.72, 0.92], [1.68, 8.13, 4.66], [5.02, 0.27, 0.12], [7.42, 6.52, 4.3], [0.42, 2.24, 2.07], [7.94, 4.01, 9.12], [0.65, 1.6, 7.08], [1.77, 8.71, 1.08], [2.25, 0.99, 9.67], [3.42, 6.63, 7.69], [6.05, 1.27, 7.26], [7.88, 3.87, 7.32], [9.39, 7.16, 9.26], [3.42, 9.81, 9.93], [6.97, 9.57, 0.79], [0.77, 8.04, 9.99], [5.9, 2.58, 0.24], [4.97, 7.01, 8.26], [7.29, 2.29, 6.86], [1.18, 8.84, 8.23], [8.83, 0.1, 2.47], [3.11, 8.59, 3.17], [0.99, 6.41, 9.34], [0.01, 1.74, 4.53], [5.98, 8.11, 9.07], [7.3, 8.93, 7.34], [9.58, 4.87, 7.27], [1.77, 5.12, 0.03], [2.52, 3.29, 7.9], [4.11, 7.54, 0.78], [0.73, 1.1, 0.36], [3.46, 9.58, 5.91], [2.18, 0.74, 1.39]], "C": [[4.45, 1.41, 7.45], [6.79, 8.31, 1.91], [9.89, 1.12, 3.07], [8.23, 0.4, 1.01], [5.1, 3.39, 8.76], [5.01, 1.58, 0.84], [2.18, 5.61, 3.74], [3.03, 8.34, 0.1], [5.16, 6.74, 5.25], [4.82, 4.27, 9.85], [1.83, 4.53, 2.72], [3.51, 0.38, 7.09], [6.23, 9.55, 9.46], [1.95, 3.8, 9.25], [7.6, 6.12, 5.88], [2.68, 6.25, 6.43], [8.6, 8.61, 6.47], [9.91, 2.55, 0.62], [8.32, 5.07, 6.43], [6.89, 0.1, 8.24], [2.01, 9.51, 2.41], [8.52, 7.4, 3.82], [8.01, 6.63, 9.88], [0.42, 9.07, 4.61], [7.35, 2.61, 9.73], [5.31, 6.96, 10.0], [6.2, 7.71, 7.57], [1.13, 3.36, 3.03], [7.42, 5.39, 9.69], [4.04, 7.46, 2.34], [5.93, 6.89, 4.11], [3.21, 8.56, 4.88], [1.54, 3.7, 5.55], [9.4, 3.57, 8.21], [4.0, 2.6, 8.19], [9.78, 1.13, 5.97], [1.31, 6.85, 3.94], [0.89, 3.06, 4.4], [1.59, 2.94, 6.74], [2.54, 4.99, 1.52]]}}, "density": {"method": "It's an input.", "g_per_cm3": 1.83}, "pressure": {"method": "The static pressure at that density, in r²SCAN+rVV10 by our DFT code.", "known_error": "It was within 1.5 GPa of VASP's in 19 films. It depends on the quench, and isn't a prediction of a deposited film's stress.", "gpa": -6.5}, "thermal_conductivity": {"method": "Calculated by the harmonic theory of Allen and Feldman, in r²SCAN+rVV10 without spin, by our plane-wave PAW DFT code. That relaxed the cell's atoms again at its volume, to 0.003 eV/Å, and found its force constants by perturbation theory, at 500 eV and the k-point (¼, ¼, ¼). They were interpolated to 4×4×4 wavevectors. The long-ranged forces of the Born charges are left out in this cell, where the filled and empty levels at that k-point, which may be a defect's, lie within 0.5 eV, and the levels there are smeared by 0.05 eV. A mode's diffusivity sums its couplings to the others by the heat flux, and we gave that sum's delta function a Gaussian's standard deviation of 2.1 meV, which is four spacings of the lower half of the modes. The modes have Bose–Einstein statistics, and the structure is frozen at every temperature. Anharmonicity, the long free paths of sound waves, any electrons' heat and a film's interfaces are left out.", "known_error": "It failed its check, and can read far too low. For 17 films of silicon nitride, silicon and carbon at room temperature, it gave a median 0.7 of the measured value, and 0.4 to 1.0 for eight in ten. It told them apart no better than one constant does. Hydrogenated silicon came out at a third of the measured value, and a bulk diamond-like carbon at under a tenth. Three carbon films read 0.8 to 1.5 at room temperature, and 0.4 to 0.9 at 100 K.", "cautions": ["Some of these results are doubtful; see the notes after them."], "at_300_k_w_per_m_k": 1.32, "along_x_y_and_z_at_300_k_w_per_m_k": [1.44, 1.37, 1.17], "by_temperature_w_per_m_k": {"100 K": 0.375, "150 K": 0.661, "200 K": 0.927, "250 K": 1.15, "300 K": 1.32, "400 K": 1.57, "500 K": 1.72, "600 K": 1.81}, "notes_on_the_results": {"cautions": ["In this cell, halving or doubling the Gaussian changes the value at 100 K by 16%."]}}, "notes_on_the_results": {"remarks": ["The cells that count have small voids, as 3% of their volume lies over 2.5 Å from any atom."]}, "run_times": ["r²SCAN+rVV10 relaxation, perturbation theory and Allen–Feldman sums in our DFT code (100 atoms): 348 s on 16 vCPUs (AMD EPYC)."]}